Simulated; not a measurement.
{"formula": "Tl9GdTe6", "space_group": "I4/m", "property": "infrared spectrum", "method": {"name": "r²SCAN+rVV10, from the harmonic vibrations at Γ and the Born charges, with those charges from Berry phases, and with the electronic permittivity in PBEsol", "program": "dft", "known_error": "In our tests of r²SCAN on 200 measured infrared and Raman lines of 41 crystals, half of the frequencies were within 1.6% and nine in ten within 7%, soft ones worst, but no intensity was compared with a measurement; none of those tests was on a magnet."}, "notes": ["By symmetry, the optical modes are 6Ag + 5Bg + 5Eg, seen in Raman spectra alone; 6Au + 7Eu, seen in infrared spectra alone; and 4Bu, seen in neither.", "Only a few kinds of bond are examined in naming a mode's motion, so it may also stretch others.", "The lines are at their harmonic, transverse frequencies. Stability away from Γ wasn't calculated. Intensities are areas, averaged over directions and for a mole of the formula as it's written. A relative one has the largest as 100, and is null where symmetry forbids the line. Brackets give the direction of the field that is absorbed. Only the main shares of the kinetic energy are given.", "The values leave out spin–orbit coupling.", "The remaining notes are on the crystal's structure and ground state.", "Without spin–orbit coupling, a narrow gap in r²SCAN+rVV10 of a compound of Sb, Te, Hg or Tl can be too wide as well as too narrow.", "With spin–orbit coupling a gap in r²SCAN+rVV10 is usually too narrow, so it needn't be nearer the real one than the gap without.", "r²SCAN+rVV10 can choose the wrong magnetic order, or give one to a crystal that really has none."], "caution": "Some of these results are doubtful; see the notes after them.", "structure": {"cell": {"a": 8.886, "c": 13.161}, "sites": [["Tl", "2a", 0, 0, 0], ["Tl", "16i", 0.1392, 0.3456, 0.1602], ["Gd", "2b", 0, 0, 0.5], ["Te", "4e", 0, 0, 0.264], ["Te", "8h", 0.1762, 0.6502, 0]], "relaxed_in": "r²SCAN+rVV10", "starting_structure": "a calculated one from the Materials Project"}, "values": {"infrared_active_lines": 13, "strongest_line_cm-1": 51, "its_intensity_km_per_mol": 829, "total_intensity_km_per_mol": 3738, "highest_polar_longitudinal_frequency_cm-1": 124, "lines": [{"frequency_cm-1": 20, "symmetry": "Ag", "relative_intensity": null, "raman_active": true, "kinetic_energy": "Tl 100%"}, {"frequency_cm-1": 22, "symmetry": "Bu", "relative_intensity": null, "raman_active": false, "kinetic_energy": "Tl 98%"}, {"frequency_cm-1": 24, "symmetry": "Eg", "relative_intensity": null, "raman_active": true, "kinetic_energy": "Tl 94%"}, {"frequency_cm-1": 25, "symmetry": "Eu (⊥ c)", "relative_intensity": 1, "raman_active": false, "kinetic_energy": "Tl 99%"}, {"frequency_cm-1": 28, "symmetry": "Bu", "relative_intensity": null, "raman_active": false, "kinetic_energy": "Tl 95%"}, {"frequency_cm-1": 33, "symmetry": "Au (∥ c)", "relative_intensity": 0, "raman_active": false, "kinetic_energy": "Tl 98%"}, {"frequency_cm-1": 36, "symmetry": "Au (∥ c)", "relative_intensity": 8, "raman_active": false, "kinetic_energy": "Tl 71%"}, {"frequency_cm-1": 37, "symmetry": "Bg", "relative_intensity": null, "raman_active": true, "kinetic_energy": "Tl 88%"}, {"frequency_cm-1": 39, "symmetry": "Bg", "relative_intensity": null, "raman_active": true, "kinetic_energy": "Tl 100%"}, {"frequency_cm-1": 41, "symmetry": "Eu (⊥ c)", "relative_intensity": 43, "raman_active": false, "kinetic_energy": "Tl 72%, Te 20%"}, {"frequency_cm-1": 43, "symmetry": "Eg", "relative_intensity": null, "raman_active": true, "kinetic_energy": "Tl 93%"}, {"frequency_cm-1": 46, "symmetry": "Au (∥ c)", "relative_intensity": 3, "raman_active": false, "kinetic_energy": "Tl 80%"}, {"frequency_cm-1": 47, "symmetry": "Eu (⊥ c)", "relative_intensity": 59, "raman_active": false, "kinetic_energy": "Tl 64%, Te 27%"}, {"frequency_cm-1": 48, "symmetry": "Eg", "relative_intensity": null, "raman_active": true, "kinetic_energy": "Tl 82%, Te 18%"}, {"frequency_cm-1": 51, "symmetry": "Eu (⊥ c)", "relative_intensity": 100, "raman_active": false, "kinetic_energy": "Te 51%, Tl 47%"}, {"frequency_cm-1": 52, "symmetry": "Ag", "relative_intensity": null, "raman_active": true, "kinetic_energy": "Tl 87%"}, {"frequency_cm-1": 61, "symmetry": "Bg", "relative_intensity": null, "raman_active": true, "kinetic_energy": "Tl 100%"}, {"frequency_cm-1": 62, "symmetry": "Bu", "relative_intensity": null, "raman_active": false, "kinetic_energy": "Tl 57%, Te 43%"}, {"frequency_cm-1": 65, "symmetry": "Eg", "relative_intensity": null, "raman_active": true, "kinetic_energy": "Te 92%", "motion": "turns GdTe₆ groups"}, {"frequency_cm-1": 65, "symmetry": "Au (∥ c)", "relative_intensity": 57, "raman_active": false, "kinetic_energy": "Tl 59%, Te 37%"}, {"frequency_cm-1": 67, "symmetry": "Eu (⊥ c)", "relative_intensity": 15, "raman_active": false, "kinetic_energy": "Te 64%, Gd 21%, Tl 15%", "motion": "bends GdTe₆ groups"}, {"frequency_cm-1": 69, "symmetry": "Ag", "relative_intensity": null, "raman_active": true, "kinetic_energy": "Tl 85%"}, {"frequency_cm-1": 80, "symmetry": "Au (∥ c)", "relative_intensity": 40, "raman_active": false, "kinetic_energy": "Te 67%, Tl 23%", "motion": "bends GdTe₆ groups"}, {"frequency_cm-1": 81, "symmetry": "Eg", "relative_intensity": null, "raman_active": true, "kinetic_energy": "Te 77%, Tl 23%"}, {"frequency_cm-1": 84, "symmetry": "Eu (⊥ c)", "relative_intensity": 45, "raman_active": false, "kinetic_energy": "Te 69%, Tl 25%", "motion": "bends GdTe₆ groups"}, {"frequency_cm-1": 86, "symmetry": "Bg", "relative_intensity": null, "raman_active": true, "kinetic_energy": "Te 98%", "motion": "stretches Gd–Te antisymmetrically"}, {"frequency_cm-1": 87, "symmetry": "Bu", "relative_intensity": null, "raman_active": false, "kinetic_energy": "Te 50%, Tl 50%"}, {"frequency_cm-1": 90, "symmetry": "Ag", "relative_intensity": null, "raman_active": true, "kinetic_energy": "Te 97%", "motion": "stretches Gd–Te antisymmetrically"}, {"frequency_cm-1": 97, "symmetry": "Ag", "relative_intensity": null, "raman_active": true, "kinetic_energy": "Te 76%, Tl 24%"}, {"frequency_cm-1": 101, "symmetry": "Bg", "relative_intensity": null, "raman_active": true, "kinetic_energy": "Te 90%", "motion": "bends GdTe₆ groups"}, {"frequency_cm-1": 104, "symmetry": "Eu (⊥ c)", "relative_intensity": 44, "raman_active": false, "kinetic_energy": "Gd 48%, Te 40%", "motion": "stretches Gd–Te antisymmetrically"}, {"frequency_cm-1": 111, "symmetry": "Ag", "relative_intensity": null, "raman_active": true, "kinetic_energy": "Te 99%", "motion": "stretches Gd–Te symmetrically"}, {"frequency_cm-1": 113, "symmetry": "Au (∥ c)", "relative_intensity": 34, "raman_active": false, "kinetic_energy": "Gd 58%, Te 39%", "motion": "stretches Gd–Te antisymmetrically"}]}, "ground_state": {"method": "r²SCAN+rVV10", "program": "dft", "energy_above_hull_meV_per_atom": 0, "magnetic_order": "ferromagnetic", "kind_of_order_is_decided_in_this_method": false}, "notes_on_the_results": {"notes": ["Those differ slightly, which adds to the error of any difference between the runs, and can by itself fail a check.", "HSE06 gave no electronic permittivity. The response to a field didn't converge with the k-points of our usual mesh, and no finer one was run. So PBEsol stood in for HSE06. In our tests PBEsol+U's value was 8 to 34% above HSE06's in seven magnets, and 81% in one with a narrow gap, so it doesn't compare well with another crystal's in HSE06.", "The Born charges, as means over directions and each element's atoms, are 2.41 for Tl, 4.37 for Gd and −4.34 for Te. A line's dipole needn't follow from the mean Born charges, since their principal values run from 2.04 to 3.01 for Tl.", "The remaining notes are on the crystal's structure and ground state.", "The magnetic order is undecided, since the lowest states are too close to rank with confidence. The spins lie 8.9 Å or more apart and hardly couple, so they would be paramagnetic at all but the lowest temperatures."]}, "run_times": {"this_property": ["r²SCAN+rVV10 finite-difference Γ-point phonons with their ground state (16 atoms, 4×4×4 k-mesh, spin-polarised): 6.2 min on 16 vCPUs (AMD EPYC).", "r²SCAN+rVV10 single point with Berry-phase polarisation, 18 runs (16 atoms, 5×5×5 k-mesh, spin-polarised): 20 s to 1.8 min each on 16 vCPUs (AMD EPYC), summing to 17 min.", "HSE06 single point (16 atoms, 16 k-points, spin-polarised): 44 s on 16 vCPUs (AMD EPYC).", "HSE06 DFPT permittivity and Born charges with their ground state (16 atoms, 16 k-points, spin-polarised): 32 min on 32 vCPUs (AMD EPYC).", "PBEsol single point, 2 runs (16 atoms, spin-polarised): 14 s (16 k-points) and 22 s (75 k-points) on 4 vCPUs (AMD EPYC).", "PBEsol single point with band energies, 4 runs (16 atoms, 75 k-points, spin-polarised): from 11 s (bands at 9 k-points) to 22 s (bands at 43 k-points) on 16 vCPUs (AMD EPYC), summing to 56 s.", "PBEsol DFPT permittivity and Born charges with their ground state (16 atoms, 75 k-points, 144-point k-mesh for the field's response in a reduced basis, spin-polarised): 7.7 min on 32 vCPUs (AMD EPYC).", "PBEsol DFPT permittivity and Born charges with their ground state (16 atoms, 300 k-points, further k-points of its own for the field's response, spin-polarised): 6.1 min on 16 vCPUs (AMD EPYC).", "Together these used 30 vCPU-hours."]}}